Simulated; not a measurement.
{"formula": "LaPtAl4", "space_group": "Cmcm", "property": "relaxed structure and formation energy", "method": {"name": "r²SCAN", "program": "dft", "known_error": "On alloys and other crystals with few anions or none in our tests, it missed measured formation enthalpies by 0.05 eV per atom and volumes by 1.5% on average. Its competing phases and elements may have used one too. Put on one zero, their energies agreed within 0.13 meV per atom in nine of ten, but about one magnetic run in fifty ended in another state."}, "notes": ["A learned potential took the relaxation's first steps, and DFT finished it. No distortion of lower symmetry was looked for, except any that an order of spins or orbitals brings, so the crystal may be unstable against one.", "The values with spin–orbit coupling rest on a further run, with no atom moved. All the others leave it out.", "The hull is built from a list of measured and predicted phases of these elements, in the same method. Most of those were relaxed by a learned potential and then loosely by DFT, which in a few left the potential's cell as it was.", "In our tests the cohesive energies of 22 transition metals missed by 0.4 eV per atom on average, and a compound carries its elements' errors in proportion.", "The states at the Fermi level are averaged over about 0.1 eV.", "A label such as Al1 counts that element's sites, in the structure's order.", "The formation energy is relative to double hcp La, fcc Pt and fcc Al.", "Our list of phases has no other structure of this formula, so none was compared."], "values": {"formation_energy_eV_per_atom": -0.792, "energy_above_hull_meV_per_atom": 33, "cohesive_energy_eV_per_atom": 4.79, "band_gap_eV": 0.0, "states_at_fermi_level_per_eV_per_atom": 0.33, "unenhanced_sommerfeld_coefficient_mJ_per_K2_per_mol_of_atoms": 0.77, "density_g_per_cm3": 6.25, "volume_Å3_per_atom": 19.56, "magnetic_order": "none", "formation_energy_with_spin_orbit_eV_per_atom": -0.789, "band_gap_with_spin_orbit_eV": 0.0, "states_at_fermi_level_with_spin_orbit_per_eV_per_atom": 0.32, "dimensions_of_bonding": 3, "is_polar": false, "nearest_neighbours_Å": {"Pt–Al": 2.42, "Al–Al": 2.67, "La–Al": 3.03}, "neighbours": {"La": "13 Al at 3.03 to 3.46 Å and 2 Pt at 3.39 Å", "Pt": "7 Al (1 at 2.42, 2 at 2.51 and 4 at 2.58 Å) and 2 La at 3.39 Å", "Al1": "6 Al (4 at 2.97 and 2 at 3.07 Å) and 4 La at 3.30 Å", "Al2": "1 Pt at 2.42 Å, 8 Al (4 at 2.97 and 4 at 3.14 Å) and 3 La (1 at 3.03 and 2 at 3.46 Å) [distorted cuboctahedron]", "Al3": "3 Pt (1 at 2.51 and 2 at 2.58 Å), 6 Al (1 at 2.67 and 5 at 3.01 to 3.14 Å) and 3 La (2 at 3.20 and 1 at 3.45 Å)"}, "lowest_mixture_of_other_formulas": [{"formula": "La4Pt9Al24", "space_group": "P-1", "share_of_atoms": 0.685, "formation_energy_eV_per_atom": -0.968, "structure_is_by_analogy": true}, {"formula": "LaAl2", "space_group": "Fd-3m", "share_of_atoms": 0.167, "formation_energy_eV_per_atom": -0.541, "structure_is_from": "the Materials Project"}, {"formula": "LaAl3", "space_group": "P6_3/mmc", "share_of_atoms": 0.148, "formation_energy_eV_per_atom": -0.481, "structure_is_from": "the Materials Project"}], "energy_above_that_mixture_meV_per_atom": 33}, "structure": {"cell": {"a": 4.277, "b": 16.166, "c": 6.79}, "sites": [["La", "4c", 0, 0.3854, 0.25], ["Pt", "4c", 0, 0.7223, 0.25], ["Al", "4a", 0, 0, 0], ["Al", "4c", 0, 0.5728, 0.25], ["Al", "8f", 0, 0.1886, 0.0533]], "relaxed_in": "r²SCAN", "before_relaxation": {"source": "a calculated one from the Alexandria database", "space_group": "Cmcm", "cell": {"a": 4.296, "b": 16.159, "c": 6.802}, "sites": [["La", "4c", 0, 0.3845, 0.25], ["Pt", "4c", 0, 0.7226, 0.25], ["Al", "4a", 0, 0, 0], ["Al", "4c", 0, 0.5715, 0.25], ["Al", "8f", 0, 0.1865, 0.0529]]}}, "notes_on_the_results": {"notes": ["The relaxed crystal is itself among the listed phases, one from Alexandria.", "No lower state came from starting with parallel spins."]}, "run_times": {"relaxation_and_ground_state": ["The learned potential PET-MAD, first guess at the structure, which DFT may not use (12 atoms): 14 s on 4 vCPUs (AMD EPYC).", "r²SCAN single point, 5 runs (12 atoms): from 12 s (160 k-points, light settings) to 26 s (360 k-points) on 4 vCPUs (AMD EPYC), summing to 95 s.", "r²SCAN relaxation, 2 runs (12 atoms): 12 s (162 k-points, 6 steps) and 16 s (360 k-points, 4 steps) on 16 vCPUs (AMD EPYC).", "r²SCAN single point with band energies (12 atoms, 200 k-points, bands at 190 k-points): 14 s on 16 vCPUs (AMD EPYC).", "r²SCAN single point with density of states (12 atoms, 135 k-points, 1,080-point k-mesh for the density of states): 9 s on 16 vCPUs (AMD EPYC).", "r²SCAN+SOC single point with density of states (12 atoms, 135 k-points, 1,080-point k-mesh for the density of states): 64 s on 16 vCPUs (Intel Xeon).", "Together these used 38 vCPU-minutes."]}}